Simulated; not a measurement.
{"formula": "RuVSe4", "space_group": "Cm", "property": "a calculation that gave no result", "of": {"calculation": "the spins' linear response", "settings": {"transition": "Curie", "functional": "r2SCAN"}}, "method": {"name": "the spins' linear response, for the crystal as relaxed in r²SCAN+rVV10", "program": "dft"}, "notes": ["The remaining notes are on the crystal's structure and ground state.", "r²SCAN+rVV10 can give a metal moments that are too large, or that the real one lacks, and can choose the wrong order."], "caution": "The crystal's structure or ground state is in some doubt; see the notes after the results.", "structure": {"cell": {"a": 12.977, "b": 3.299, "c": 5.835, "beta": 101.69}, "sites": [["Ru", "2a", 0, 0, 0], ["V", "2a", 0.4909, 0, 0.5992], ["Se", "2a", 0.1006, 0, 0.419], ["Se", "2a", 0.3897, 0, 0.1715], ["Se", "2a", 0.6325, 0, 0.9299], ["Se", "2a", 0.859, 0, 0.6469]], "relaxed_in": "r²SCAN+rVV10", "starting_structure": "a calculated one from the Alexandria database"}, "ground_state": {"method": "r²SCAN+rVV10", "program": "dft", "energy_above_hull_meV_per_atom": 80, "magnetic_order": "ferromagnetic", "kind_of_order_is_decided_in_this_method": false}, "notes_on_the_results": {"notes": ["The calculation in r²SCAN gave no ordering temperature. In this calculation the order doesn't hold, since some of its spins turn over or die, so there are no values.", "The remaining notes are on the crystal's structure and ground state.", "The magnetic order is undecided, since the lowest states are too close to rank with confidence.", "The ground state leaves out spin–orbit coupling, which is strong on Ru, and can change or remove the moments, and with them the order and any gap."]}, "run_times": {"this_calculation": ["r²SCAN single point (6 atoms, 135 k-points, spin-polarised, light settings): 11 s on 4 vCPUs (AMD EPYC)."]}}